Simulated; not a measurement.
{"formula": "Sr3Pd6Sn2", "space_group": "Im-3m", "property": "orbital make-up of the electronic states", "method": {"name": "r²SCAN, with Löwdin's projections of the states", "program": "our DFT code", "known_error": "In our tests on 61 crystals, our DFT code and VASP agreed within 0.05 eV on a centre and 1 point on a share nine times in ten, but another choice of orbitals often changes a share by 10 to 60% of itself, and typically moves a centre by 0.1 eV, or by 0.3 for an early metal's d and 0.7 for a metal's p."}, "notes": ["Our DFT code projects the states on free atoms' orbitals, made orthogonal by Löwdin's method, and our own script averages over energy, so counts and shares are approximate.", "A shell's centre is the mean energy of the middle 80% of its filled states, over all its element's atoms, and its marks are the means around their 10% and 90% points. Its count includes its share of the bonds, so a formally empty shell has one too.", "Energies are from the Fermi level, and states are counted down to −12 eV, or −17 for Sn 5s and Sn 5p. A shell may have gaps between its marks, so its centre is a mean and needn't be a level. Weight in a distant band can pull a mark far out, and the centre too.", "Densities of states are of both spins, and are converged to about 5%, except beside narrow peaks and in dips. Those at the Fermi level are averaged over about 0.1 eV, so beside a steep edge they take in its tail.", "The rest of the states lies in shells that aren't named, such as most elements' outer s, or in no orbital, as between the atoms. Most metals' empty p shells aren't projected on, so their neighbours' counts and shares take in part of that weight.", "The empty d shell of Sr is projected on for the shares, and not for the counts.", "The d shell of Sr is wide enough to take in part of the neighbours' states, so its weight at the Fermi level can be too high.", "These states are calculated without spin–orbit coupling, which would split Sn 5p."], "structure": {"cell": {"a": 9.981}, "sites": [["Sr", "12e", 0.306, 0, 0], ["Pd", "24h", 0, 0.3241, 0.3241], ["Sn", "8c", 0.25, 0.25, 0.25]], "relaxed_in": "r²SCAN", "starting_structure": "a calculated one from the Alexandria database"}, "values": {"filled_shells": {"Pd 4d": {"electrons_per_atom": 9.5, "centre_eV": -2.84, "lower_mark_eV": -4.1, "upper_mark_eV": -1.6}, "Sn 5s": {"electrons_per_atom": 1.5, "centre_eV": -7.8, "lower_mark_eV": -8.8, "upper_mark_eV": -1.9}, "Sn 5p": {"electrons_per_atom": 3.0, "centre_eV": -3.09, "lower_mark_eV": -5.0, "upper_mark_eV": -0.4}}, "states_at_the_fermi_level_per_eV_per_atom": 0.59, "mean_states_per_eV_per_atom_in_ranges_from_the_fermi_level": {"−1.5 to 0 eV": 0.46, "−0.3 to 0 eV": 0.54, "0 to 0.3 eV": 0.54, "0 to 1.5 eV": 0.51}, "shares_at_the_fermi_level_percent": {"Sn 5p": 30, "Pd 4d": 28, "Sr 4d": 23, "Sn 5s": 1, "the rest": 17}, "states_at_the_fermi_level_per_eV_per_atom_of_its_element": {"Sr 4d": 0.51, "Pd 4d": 0.3, "Sn 5s": 0.032, "Sn 5p": 0.98}}, "ground_state": {"method": "r²SCAN", "program": "our DFT code", "energy_above_hull_meV_per_atom": 49, "magnetic_order": "none"}, "notes_on_the_results": {"notes": ["Within 1.5 eV of the Fermi level the density of states, per eV and atom and averaged over about 0.1 eV, is highest (0.72) at +1.40 eV. Within 1.5 eV of the Fermi level it is lowest (0.31) at +0.95 eV."]}, "run_times": {"this_property": ["Our DFT code, r²SCAN single point with density of states, 2 runs (22 atoms, 5×5×5 k-mesh, 10×10×10 k-mesh for the density of states): 62 to 88 s each on 16 vCPUs (Intel Xeon).", "Of these, the runs added for the analysis of the shells (methods run: r²SCAN) used 17 vCPU-minutes.", "Of these, the runs added for the analysis of the Fermi level (methods run: r²SCAN) used 23 vCPU-minutes.", "A calculation may also rest on runs that weren't added for it."]}}